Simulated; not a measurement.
{"formula": "NbTe2", "space_group": "R3m", "property": "Bader charges", "method": {"name": "r²SCAN+rVV10, with Bader's analysis of the density", "program": "our DFT code", "known_error": "In our tests on over 100 crystals, our DFT code's and VASP's mean charges of an element differed by 0.01 e in the median, and by about 0.3 e at most, in perchlorates, where our DFT code's match a calculation with all the electrons."}, "notes": ["A Bader charge is not an oxidation state: in a salt it's usually smaller, and in an alloy it also counts how the atoms share the space.", "Our own script averages the atoms' charges, and gives any maximum of the density on a bond between two like atoms of a non-metal or metalloid to those atoms.", "Electrons between the atoms, as in an electride, count as an atom's unless the density has a maximum there.", "The values leave out spin–orbit coupling.", "The remaining notes are on the crystal's structure and ground state.", "r²SCAN+rVV10 can give a metal moments that are too large, or that the real one lacks, and can choose the wrong order."], "caution": "The crystal's structure or ground state is in some doubt; see the notes after the results.", "structure": {"cell": {"a": 3.708, "c": 20.865}, "sites": [["Nb", "3a", 0, 0, 0], ["Te", "3a", 0, 0, 0.2464], ["Te", "3a", 0, 0, 0.4208]], "relaxed_in": "r²SCAN+rVV10", "starting_structure": "a calculated one from the Open Quantum Materials Database"}, "values": {"mean_charges_e": {"Nb": 1.21, "Te": -0.61}, "mean_basin_volumes_Å3": {"Nb": 16.0, "Te": 33.4}}, "ground_state": {"method": "r²SCAN+rVV10", "program": "our DFT code", "energy_above_hull_meV_per_atom": 0, "magnetic_order": "ferromagnetic", "kind_of_order_is_decided_in_this_method": false}, "notes_on_the_results": {"notes": ["The remaining notes are on the crystal's structure and ground state.", "The magnetic order is undecided, since the lowest states are too close to rank with confidence."]}, "run_times": {"this_property": ["Our DFT code, r²SCAN+rVV10 single point with Bader charges (3 atoms, 3,136 k-points, spin-polarised): 37 s on 16 vCPUs (AMD EPYC)."]}}